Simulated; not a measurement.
{"formula": "Ta4FeP", "space_group": "P4/mcc", "property": "shifts of the vibrations at Γ with pressure", "method": {"name": "harmonic modes at Γ, from force constants by displacements in r²SCAN, in cells with 2% less and more volume, with the shape and atoms relaxed, in the same magnetic order", "program": "The DFT code, with our own scripts for the modes and their slopes", "known_error": "In our only test on a metal, Sb, the slope was nearly twice the measured one, while in 14 insulators without moments, half of 62 measured slopes, all under 10 cm⁻¹ per GPa, were met within 0.4."}, "notes": ["A Grüneisen parameter is −d ln ν/d ln V, and a slope is that times the frequency over the bulk modulus, both at zero pressure and 0 K.", "In our tests, two codes' Grüneisen parameters differed by up to 0.15 for lines above 170 cm⁻¹, and mostly by up to 0.4 for those from 90 to 150, and none under 90 was compared. For a line near 90 cm⁻¹ that pressure softens fast, they were −5.9 and −4.4.", "In our tests on 20 non-magnetic metals in r²SCAN, 1.5 times the k-points along each axis changed the highest line's Grüneisen parameter by 3% or less in 18, and by 10 and 14% in the other two.", "The k-points can move a metal's low modes far: in our tests a denser mesh raised one by half in one metal, and made a large imaginary one real in another.", "The values leave out spin–orbit coupling.", "The remaining notes are on the crystal's structure and ground state.", "A real form can lie above another if it is made at high pressure or temperature. DFT can also misrank two forms, as r²SCAN puts rutile above anatase, and hcp Co above bcc.", "r²SCAN puts the magnetic metals Cr, Fe and Co too low in energy beside many of their compounds, so one that has been made can seem unstable, most of all where that element is among its competing phases.", "r²SCAN can give a metal moments that are too large, or that the real one lacks, and can choose the wrong order."], "caution": "Some of these results are doubtful; see the notes after them.", "structure": {"cell": {"a": 6.153, "c": 4.949}, "sites": [["Ta", "8m", 0.159, 0.3335, 0], ["Fe", "2a", 0, 0, 0.25], ["P", "2c", 0.5, 0.5, 0.25]], "relaxed_in": "r²SCAN", "starting_structure": "a calculated one from the Materials Project"}, "values": {"highest_mode_slope_cm-1_per_GPa": 2.9, "highest_mode_gruneisen_parameter": 1.86, "least_gruneisen_parameter_of_modes_from_50_cm-1": 0.6, "modes": [{"frequency_cm-1": 77, "symmetry": "Eg", "allowed_in": "Raman", "gruneisen_parameter": 2.3, "slope_cm-1_per_GPa": 0.8, "kinetic_energy_and_motion": "Ta 98%"}, {"frequency_cm-1": 91, "symmetry": "A2g", "allowed_in": "neither Raman nor infrared", "gruneisen_parameter": 0.6, "slope_cm-1_per_GPa": 0.2, "kinetic_energy_and_motion": "Ta 94%"}, {"frequency_cm-1": 103, "symmetry": "Eu", "allowed_in": "infrared", "gruneisen_parameter": 1.3, "slope_cm-1_per_GPa": 0.6, "kinetic_energy_and_motion": "Ta 91%"}, {"frequency_cm-1": 114, "symmetry": "Eu", "allowed_in": "infrared", "gruneisen_parameter": 2.4, "slope_cm-1_per_GPa": 1.2, "kinetic_energy_and_motion": "Ta 97%"}, {"frequency_cm-1": 121, "symmetry": "B2g", "allowed_in": "Raman", "gruneisen_parameter": 1.8, "slope_cm-1_per_GPa": 1.0, "kinetic_energy_and_motion": "Ta 100%"}, {"frequency_cm-1": 124, "symmetry": "B1u", "allowed_in": "neither Raman nor infrared", "gruneisen_parameter": 2.0, "slope_cm-1_per_GPa": 1.1, "kinetic_energy_and_motion": "Ta 100%"}, {"frequency_cm-1": 130, "symmetry": "Eu", "allowed_in": "infrared", "gruneisen_parameter": 1.2, "slope_cm-1_per_GPa": 0.7, "kinetic_energy_and_motion": "Ta 95%"}, {"frequency_cm-1": 138, "symmetry": "B1g", "allowed_in": "Raman", "gruneisen_parameter": 1.9, "slope_cm-1_per_GPa": 1.1, "kinetic_energy_and_motion": "Ta 100%"}, {"frequency_cm-1": 139, "symmetry": "Eg", "allowed_in": "Raman", "gruneisen_parameter": 1.6, "slope_cm-1_per_GPa": 1.0, "kinetic_energy_and_motion": "Ta 97%"}, {"frequency_cm-1": 142, "symmetry": "A2g", "allowed_in": "neither Raman nor infrared", "gruneisen_parameter": 1.1, "slope_cm-1_per_GPa": 0.7, "kinetic_energy_and_motion": "Ta 99%"}, {"frequency_cm-1": 145, "symmetry": "B2u", "allowed_in": "neither Raman nor infrared", "gruneisen_parameter": 1.8, "slope_cm-1_per_GPa": 1.1, "kinetic_energy_and_motion": "Ta 100%"}, {"frequency_cm-1": 150, "symmetry": "A1g", "allowed_in": "Raman", "gruneisen_parameter": 1.9, "slope_cm-1_per_GPa": 1.2, "kinetic_energy_and_motion": "Ta 100%"}, {"frequency_cm-1": 158, "symmetry": "A1u", "allowed_in": "neither Raman nor infrared", "gruneisen_parameter": 2.3, "slope_cm-1_per_GPa": 1.6, "kinetic_energy_and_motion": "Ta 100%"}, {"frequency_cm-1": 166, "symmetry": "B1g", "allowed_in": "Raman", "gruneisen_parameter": 1.9, "slope_cm-1_per_GPa": 1.4, "kinetic_energy_and_motion": "Ta 100%"}, {"frequency_cm-1": 169, "symmetry": "A2u", "allowed_in": "infrared", "gruneisen_parameter": 1.7, "slope_cm-1_per_GPa": 1.3, "kinetic_energy_and_motion": "Fe 91%"}, {"frequency_cm-1": 173, "symmetry": "B2g", "allowed_in": "Raman", "gruneisen_parameter": 1.73, "slope_cm-1_per_GPa": 1.3, "kinetic_energy_and_motion": "Ta 100%"}, {"frequency_cm-1": 184, "symmetry": "A1g", "allowed_in": "Raman", "gruneisen_parameter": 1.46, "slope_cm-1_per_GPa": 1.2, "kinetic_energy_and_motion": "Ta 100%"}, {"frequency_cm-1": 216, "symmetry": "Eg", "allowed_in": "Raman", "gruneisen_parameter": 1.4, "slope_cm-1_per_GPa": 1.3, "kinetic_energy_and_motion": "Fe 99%"}, {"frequency_cm-1": 231, "symmetry": "Eu", "allowed_in": "infrared", "gruneisen_parameter": 2.11, "slope_cm-1_per_GPa": 2.1, "kinetic_energy_and_motion": "Fe 78%, Ta 21%"}, {"frequency_cm-1": 248, "symmetry": "A2u", "allowed_in": "infrared", "gruneisen_parameter": 2.0, "slope_cm-1_per_GPa": 2.2, "kinetic_energy_and_motion": "P 96%; stretches Ta–P"}, {"frequency_cm-1": 286, "symmetry": "A2g", "allowed_in": "neither Raman nor infrared", "gruneisen_parameter": 1.9, "slope_cm-1_per_GPa": 2.4, "kinetic_energy_and_motion": "Fe 94%"}, {"frequency_cm-1": 338, "symmetry": "Eg", "allowed_in": "Raman", "gruneisen_parameter": 1.94, "slope_cm-1_per_GPa": 2.9, "kinetic_energy_and_motion": "P 97%; stretches Ta–P"}, {"frequency_cm-1": 348, "symmetry": "Eu", "allowed_in": "infrared", "gruneisen_parameter": 1.96, "slope_cm-1_per_GPa": 3.0, "kinetic_energy_and_motion": "P 92%; stretches Ta–P"}, {"frequency_cm-1": 363, "symmetry": "A2g", "allowed_in": "neither Raman nor infrared", "gruneisen_parameter": 1.86, "slope_cm-1_per_GPa": 2.9, "kinetic_energy_and_motion": "P 96%; stretches P–P and Ta–P"}], "bulk_modulus_GPa": 229, "percent_change_of_axes_for_1_percent_of_volume": {"a": 0.34, "c": 0.33}}, "ground_state": {"method": "r²SCAN", "program": "dft", "energy_above_hull_meV_per_atom": 148, "magnetic_order": "antiferromagnetic", "kind_of_order_is_decided_in_this_method": false}, "notes_on_the_results": {"notes": ["If it's really a metal, free electrons largely hide the infrared lines.", "A separate calculation of its harmonic spectrum, by frozen waves, found no imaginary mode at its own wavevectors.", "The remaining notes are on the crystal's structure and ground state.", "The crystal lies 148 meV per atom above another structure of this formula, one from our own calculations in space group P4/nbm.", "The magnetic order is undecided, since the lowest states are too close to rank with confidence."]}, "run_times": {"this_property": ["r²SCAN relaxation in a fixed cell, 7 runs (24 atoms, 250 k-points, spin-polarised): from 32 s (2 steps) to 47 s (3 steps) on 16 vCPUs (AMD EPYC), summing to 4.3 min.", "r²SCAN finite-difference Γ-point phonons with their ground state, 3 runs (24 atoms, 250 k-points, spin-polarised): 34 to 51 min each on 16 vCPUs (AMD EPYC), summing to 2.1 h.", "Together these used 34 vCPU-hours."]}}